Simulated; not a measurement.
{"subject": "Diffusion of In in place of Al, with one Al vacancy, along the Σ3 (111)[1-10] symmetric tilt boundary of RhAl (CsCl type)", "series": ["Vacancies, alone or with a guest, diffusing along the Σ3 (111)[1-10] symmetric tilt boundary of RhAl (CsCl type), in which the moving element changes", "Diffusion of In in place of Al, with one Al vacancy, along grain boundaries of RhAl (CsCl type), in which the boundary changes"], "method": "Plane-wave PAW r²SCAN, at a cutoff of 450 eV, with no spin–orbit coupling, zero-point energy, tunnelling or entropy. The periodic cell has 112 sites and one defect, 8.4 Å from its images. Its size is fixed, as are the atoms at its second boundary, 12.4 Å away. The perfect crystal's cell has 128 sites, and meshes that are about as dense. A learned potential proposed the defect's forms and the hops between them, some of several atoms at once, within about 4.5 Å of the boundary. An optimiser of ours then relaxed on r²SCAN's forces the forms that might be lowest, and the forms and saddles of the lowest routes, aiming at 0.03 eV/Å, on 6 k-points and with a Gaussian smearing of 0.25 eV. Those runs had no spin. It passed by those of the host's hops that the potential, corrected by the case's DFT results, put about 0.3 eV or more under their route's top. Hops in which atoms pass from site to site in a ring round the cell, or that take an antisite about half its width from the rest of the defect, were left out. Each relaxed hop was traced from end to end, in steps that move no atom by more than about 1 Å, so a short one may have no points but its ends and its top. No frequencies were calculated. Each energy is a single point on 39 k-points, with a search for lower electronic states, extrapolated from a smearing of 0.15 eV. There the program solves a few k-points and interpolates to the rest, and the search's trials take a coarser mesh. The other methods are such single points on r²SCAN's deciding structures, on 39 k-points, scaled to their own volume of RhAl: PBEsol (360 eV, lengths × 0.9977) and RPBE (360 eV, lengths × 1.0142). Lengths, charges and moments are r²SCAN's. A route is a chain of hops that carries In on without end, at least partly along the named direction, and its migration barrier is its highest point over that defect's lowest form. A guest and its vacancy or extra atom travel together, within about half the cell's width, so routes on which they part are left out. Of the host's atoms only Al was sent from site to site, so forms and routes with antisites weren't sought, though any that turned up count. They could raise or lower the barrier. Each migration barrier counts from the lowest state in its own cell, so where the boundary binds the mover it can have a higher one than the crystal and still carry more.", "known_errors": "In random cases without a gap, a second search, twice as hard and on another potential, changed the easiest direction's value by 0.03 eV on average (2% of the mean value), and by over 0.1 eV in 4 of 32, and the other direction's by 0.02 eV on average (1% of the mean value), and by over 0.1 eV in 3 of 32. In tests, mostly of metals' grain boundaries, a new search in a cell of about twice the area changed the easiest direction's value by 0.15 eV on average (8% of the mean value), and by over 0.1 eV in 7 of 12, and the other direction's by 0.13 eV on average (6% of the mean value), and by over 0.1 eV in 3 of 11. One ordered boundary or interface at 0 K isn't a real one, which is more disordered and has many routes. ", "lab_check": "Too few measurements could be compared to pass or fail our migration barriers in conducting compounds. The mean error of r²SCAN was 1.56 eV for 3 loosely measured activation energies of guests in films of TiN (205% of their size, with all of ours too high). Such measurements disagree widely, and a film may have open gaps between its grains.", "clean_boundary": {"method": "r²SCAN", "crystal": "CsCl type", "sigma": 3, "disorientation_deg": 60.0, "energy_J_m2": 1.667, "excess_volume_A": 0.4, "work_of_separation_J_m2": 3.26, "roomiest_hole_radius_A": 2.08, "roomiest_hole_radius_in_the_bulk_A": 1.67, "repeat_in_coincidence_cells": 1, "found_by": "A search of 989 trials on interatomic potentials, ranked by the learned PET-MAD, varied the grains' slide, the boundary's number of atoms and its repeat, at the crystal's composition. r²SCAN relaxed the lowest candidates, and this is the lowest of those that ended soundly, or the simplest that ties with it."}, "in_the_perfect_crystal": [{"defect": "In in place of Al, with one Al vacancy", "searched": {"PET-MAD": {"starts": 20, "forms": 4, "paths": 4}, "r²SCAN": {"forms": 4, "paths": 2}}, "forms": [{"form": "A", "In": {"neighbours_A": {"Rh": [2.62, 2.62, 2.62, 2.62, 2.69, 2.69, 2.69, 2.69], "Al": [2.99, 2.99, 2.99, 2.99, 3.09]}, "next_atom_beyond_those_A": 4.12, "Voronoi_volume_A3": 14.6, "from_the_nearest_Al_site_A": 0.09, "Bader_charge_e": 0.66}, "emptiest_Al_site_before_it_was_emptied": {"neighbours_A": {"Rh": [2.58, 2.58, 2.58, 2.58, 2.58, 2.58, 2.58, 2.58], "Al": [2.98, 2.98, 2.98, 2.98, 2.98, 2.98]}, "next_atom_beyond_those_A": 4.21, "Voronoi_volume_A3": 13.2}, "nearest_atom_to_that_site_now_A": 2.59, "In_to_that_A": 2.88, "over_the_lowest_form_eV": {"r²SCAN": 0.0}}], "main_hops": [{"hop": 1, "between_forms": ["A", "A"], "atoms_that_move_A": [["In", 2.79]], "In_at_the_top": {"neighbours_A": {"Rh": [2.42, 2.42, 2.42, 2.42]}, "next_atom_beyond_those_A": 3.31, "Voronoi_volume_A3": 18.3, "Bader_charge_e": 0.79}, "top_over_its_two_ends_eV": {"r²SCAN": [2.36, 2.36]}, "top_over_the_lowest_form_eV": {"r²SCAN": 2.36}}], "lowest_route_in_any_direction": {"hops_in_a_repeat": 5, "repeat_A": 2.98, "highest_hop": 1, "migration_barrier_eV": {"r²SCAN": 2.36, "PBEsol": 2.28, "RPBE": 2.02}}}], "at_the_boundary": [{"defect": "In in place of Al, with one Al vacancy", "searched": {"PET-MAD": {"starts": 52, "forms": 18, "paths": 29}, "r²SCAN": {"forms": 6, "paths": 4, "further_tops_looked_at": 2}}, "forms": [{"form": "A", "In": {"height_A": 0.0, "neighbours_A": {"Rh": [2.68, 2.68, 2.68, 3.04, 3.04, 3.04, 3.04, 3.04, 3.04]}, "next_atom_beyond_those_A": 3.58, "Voronoi_volume_A3": 19.0, "from_the_nearest_Al_site_A": 1.22}, "emptiest_Al_site_before_it_was_emptied": {"height_A": 1.22, "neighbours_A": {"Al": [2.45, 2.85, 2.85, 2.85], "Rh": [2.46, 2.53, 2.53, 2.53, 2.72, 2.72, 2.72]}, "next_atom_beyond_those_A": 3.99, "Voronoi_volume_A3": 13.6}, "nearest_atom_to_that_site_now_A": 1.22, "In_to_that_A": 1.22, "over_the_lowest_form_eV": {"r²SCAN": 0.0}}, {"form": "B", "In": {"height_A": 2.6, "neighbours_A": {"Rh": [2.59, 2.59, 2.63, 2.65, 2.72, 2.73, 2.73, 2.77], "Al": [2.89, 2.89, 3.01, 3.02, 3.13]}, "next_atom_beyond_those_A": 3.78, "Voronoi_volume_A3": 14.7, "from_the_nearest_Al_site_A": 0.14}, "emptiest_Al_site_before_it_was_emptied": {"height_A": 1.22, "neighbours_A": {"Al": [2.45, 2.85, 2.85, 2.85], "Rh": [2.46, 2.53, 2.53, 2.53, 2.72, 2.72, 2.72]}, "next_atom_beyond_those_A": 3.99, "Voronoi_volume_A3": 13.6}, "nearest_atom_to_that_site_now_A": 1.59, "In_to_that_A": 2.72, "over_the_lowest_form_eV": {"r²SCAN": 1.42}}, {"form": "C", "In": {"height_A": 1.17, "neighbours_A": {"Al": [2.48, 2.97, 2.97], "Rh": [2.59, 2.59, 2.59, 2.72, 2.72, 2.84, 2.85]}, "next_atom_beyond_those_A": 3.91, "Voronoi_volume_A3": 15.7, "from_the_nearest_Al_site_A": 0.16}, "emptiest_Al_site_before_it_was_emptied": {"height_A": 2.71, "neighbours_A": {"Rh": [2.55, 2.55, 2.55, 2.62, 2.62, 2.62, 2.65, 2.71], "Al": [2.85, 2.85, 2.85, 3.01, 3.01, 3.01]}, "next_atom_beyond_those_A": 4.21, "Voronoi_volume_A3": 13.3}, "nearest_atom_to_that_site_now_A": 2.57, "In_to_that_A": 2.76, "over_the_lowest_form_eV": {"r²SCAN": 2.31}}, {"form": "D", "In": {"height_A": 2.66, "neighbours_A": {"Rh": [2.62, 2.62, 2.62, 2.68, 2.68, 2.68, 2.73, 2.74], "Al": [2.9, 2.9, 2.9, 3.05, 3.05, 3.05]}, "next_atom_beyond_those_A": 4.21, "Voronoi_volume_A3": 14.2, "from_the_nearest_Al_site_A": 0.06}, "emptiest_Al_site_before_it_was_emptied": {"height_A": 2.71, "neighbours_A": {"Rh": [2.55, 2.55, 2.55, 2.62, 2.62, 2.62, 2.65, 2.71], "Al": [2.85, 2.85, 2.85, 3.01, 3.01, 3.01]}, "next_atom_beyond_those_A": 4.21, "Voronoi_volume_A3": 13.3}, "nearest_atom_to_that_site_now_A": 2.57, "In_to_that_A": 5.37, "over_the_lowest_form_eV": {"r²SCAN": 2.73}}], "main_hops": [{"hop": 1, "between_forms": ["B", "C"], "atoms_that_move_A": [["In", 2.62], ["Al", 0.94]], "In_at_the_top": {"height_A": 1.63, "neighbours_A": {"Rh": [2.48, 2.48, 2.5, 2.51], "Al": [2.84]}, "next_atom_beyond_those_A": 3.25, "Voronoi_volume_A3": 18.4}, "top_over_its_two_ends_eV": {"r²SCAN": [1.69, 0.8]}, "top_over_the_lowest_form_eV": {"r²SCAN": 3.11}}, {"hop": 2, "between_forms": ["D", "B"], "atoms_that_move_A": [["Al", 2.7], ["Al", 1.53]], "Al_at_the_top": {"height_A": 1.71, "neighbours_A": {"Rh": [2.31, 2.31, 2.33, 2.34]}, "next_atom_beyond_those_A": 2.79, "Voronoi_volume_A3": 16.4}, "top_over_its_two_ends_eV": {"r²SCAN": [0.81, 2.12]}, "top_over_the_lowest_form_eV": {"r²SCAN": 3.54}}], "lowest_route_along_[1-10]": {"hops_in_a_repeat": 10, "repeat_A": {"[1-10]": 2.11, "[11-2]": 3.65}, "highest_hop": 2, "migration_barrier_eV": {"r²SCAN": 3.54, "PBEsol": 3.49, "RPBE": 3.26}}, "lowest_route_along_[11-2]": {"hops_in_a_repeat": 10, "repeat_A": {"[1-10]": 2.11, "[11-2]": 3.65}, "highest_hop": 2, "migration_barrier_eV": {"r²SCAN": 3.54, "PBEsol": 3.49, "RPBE": 3.26}}}], "result": {"in the perfect crystal": {"migration_barrier_eV": {"r²SCAN": 2.36, "PBEsol": 2.28, "RPBE": 2.02}}, "along [1-10]": {"migration_barrier_eV": {"r²SCAN": 3.54, "PBEsol": 3.49, "RPBE": 3.26}}, "along [11-2]": {"migration_barrier_eV": {"r²SCAN": 3.54, "PBEsol": 3.49, "RPBE": 3.26}}, "segregation_energy_eV_negative_if_bound": {"r²SCAN": -2.26, "PBEsol": -2.36, "RPBE": -2.15}, "easiest_top_over_the_lowest_state_in_the_perfect_crystal_eV": {"r²SCAN": 1.28, "PBEsol": 1.13, "RPBE": 1.1}, "easiest_direction_less_the_perfect_crystal_eV": {"r²SCAN": 1.17, "PBEsol": 1.21, "RPBE": 1.24}, "agreement": "The methods agree on the sign. In r²SCAN, PBEsol and RPBE the migration barrier is higher along the boundary. They span 0.07 eV, or 6% of the largest.", "with_the_segregation_energy_counted": {"about": "That difference plus the segregation energy is the change in the activation energy of the flux that this defect carries, while it's dilute and in equilibrium with the perfect crystal. A strongly bound one soon fills its sites, and then gains less. Another defect may carry more.", "easiest_direction_less_the_perfect_crystal_eV": {"r²SCAN": -1.09, "PBEsol": -1.15, "RPBE": -0.91}, "agreement": "The methods agree on the sign. In r²SCAN, PBEsol and RPBE that flux has a lower activation energy along the boundary. They span 0.24 eV, or 21% of the largest."}, "log10_rates": {"about": "The common logarithm of (kT/h) exp(−E/kT), per second, with that migration barrier as E. The prefactor is assumed, and entropies and correlation are left out, so it may be off by a few powers of ten. It's for a defect that is already there.", "at_100_C": {"easiest direction": {"r²SCAN": -34.9, "PBEsol": -34.2, "RPBE": -31.1, "spread": 3.8}, "perfect crystal": {"r²SCAN": -19.0, "PBEsol": -17.9, "RPBE": -14.4, "spread": 4.6}}, "at_400_C": {"easiest direction": {"r²SCAN": -13.4, "PBEsol": -13.0, "RPBE": -11.3, "spread": 2.1}, "perfect crystal": {"r²SCAN": -4.5, "PBEsol": -3.9, "RPBE": -2.0, "spread": 2.5}}}}, "structures": {"of": "In in place of Al, with one Al vacancy, at the boundary, relaxed in r²SCAN", "cell_A": [[8.4246, 0.0, 0.0], [4.2123, 7.2959, 0.0], [0.0, 0.0, 24.8671]], "boundary_at_z_A": 12.43, "symbols": "Rh Rh Rh Rh Rh Rh Rh Rh Rh Rh Rh Rh Al Al Al Al Al Al Al Al Rh Rh Rh Rh Rh Rh Rh Rh Rh Rh Rh Rh Rh Rh Rh Rh Rh Rh Rh Rh Rh Rh Rh Rh Rh Rh Rh Rh Rh Rh Rh Rh Rh Rh Rh Rh Rh Rh Rh Rh Rh Rh Rh Rh Al Al Al Al Al Al Al Al Al Al Al Al Al Al Al Al Al Al Al Al Al Al Al Al Al Al Al Al Al Al Al Al Al Al Al Al Al Al Al Al Al Al Al Al Al Al In", "lowest_form_A": [[2.11, 1.22, 0.0], [4.21, 2.43, 1.93], [4.21, 2.43, 22.93], [4.21, 4.86, 0.0], [6.32, 6.08, 1.93], [6.32, 6.08, 22.93], [6.32, 1.22, 0.0], [8.43, 2.43, 1.93], [8.43, 2.43, 22.93], [8.43, 4.86, 0.0], [10.53, 6.08, 1.93], [10.53, 6.08, 22.93], [0.0, 0.0, 1.22], [0.0, 0.0, 23.64], [2.11, 3.65, 1.22], [2.11, 3.65, 23.64], [4.21, 0.0, 1.22], [4.21, 0.0, 23.64], [6.32, 3.65, 1.22], [6.32, 3.65, 23.64], [0.0, 0.0, 3.7], [2.1, 1.21, 5.38], [4.21, 2.43, 7.1], [0.0, -0.0, 8.83], [2.09, 1.2, 10.58], [4.21, 2.43, 12.43], [2.09, 1.2, 14.29], [0.0, -0.0, 16.04], [4.21, 2.43, 17.76], [2.1, 1.21, 19.48], [0.0, 0.0, 21.17], [2.11, 3.65, 3.69], [4.21, 4.87, 5.38], [6.32, 6.08, 7.1], [2.11, 3.64, 8.77], [4.21, 4.88, 10.58], [6.53, 5.96, 12.43], [4.21, 4.88, 14.29], [2.11, 3.64, 16.09], [6.32, 6.08, 17.77], [4.21, 4.87, 19.48], [2.11, 3.65, 21.18], [4.21, 0.0, 3.69], [6.32, 1.21, 5.38], [8.43, 2.43, 7.1], [4.21, 0.0, 8.77], [6.34, 1.2, 10.58], [8.42, 2.68, 12.43], [6.34, 1.2, 14.29], [4.21, 0.0, 16.09], [8.42, 2.43, 17.77], [6.32, 1.21, 19.48], [4.21, 0.0, 21.18], [6.32, 3.65, 3.69], [8.43, 4.86, 5.37], [10.53, 6.08, 7.1], [6.31, 3.64, 8.77], [8.43, 4.86, 10.46], [10.32, 5.96, 12.43], [8.42, 4.86, 14.4], [6.31, 3.64, 16.09], [10.53, 6.08, 17.77], [8.42, 4.86, 19.5], [6.32, 3.65, 21.18], [2.1, 1.22, 2.73], [4.21, 2.43, 4.5], [0.0, -0.0, 6.29], [2.1, 1.21, 8.01], [4.21, 2.43, 9.78], [4.21, 2.43, 15.09], [2.1, 1.21, 16.85], [0.0, -0.0, 18.58], [4.21, 2.43, 20.36], [2.1, 1.22, 22.14], [4.21, 4.86, 2.73], [6.32, 6.08, 4.5], [2.11, 3.64, 6.24], [4.21, 4.87, 8.01], [6.29, 6.09, 9.77], [2.11, 3.64, 11.22], [2.11, 3.64, 13.65], [6.29, 6.09, 15.09], [4.21, 4.87, 16.85], [2.11, 3.64, 18.63], [6.32, 6.08, 20.37], [4.21, 4.86, 22.14], [6.32, 1.22, 2.73], [8.43, 2.43, 4.5], [4.21, 0.0, 6.24], [6.33, 1.21, 8.01], [8.43, 2.39, 9.77], [4.21, -0.0, 11.22], [4.21, -0.0, 13.65], [8.42, 2.39, 15.09], [6.33, 1.21, 16.85], [4.21, 0.0, 18.63], [8.42, 2.43, 20.37], [6.32, 1.22, 22.14], [8.42, 4.86, 2.72], [10.53, 6.08, 4.5], [6.32, 3.64, 6.24], [8.43, 4.86, 7.96], [10.56, 6.09, 9.77], [6.32, 3.64, 11.22], [6.32, 3.64, 13.65], [10.56, 6.09, 15.09], [8.42, 4.86, 16.9], [6.32, 3.64, 18.63], [10.53, 6.08, 20.37], [8.43, 4.86, 22.15], [0.0, -0.0, 12.43]], "top_of_the_easiest_route_A": [[2.11, 1.22, 0.0], [4.21, 2.43, 1.93], [4.21, 2.43, 22.93], [4.21, 4.86, 0.0], [6.32, 6.08, 1.93], [6.32, 6.08, 22.93], [6.32, 1.22, 0.0], [8.43, 2.43, 1.93], [8.43, 2.43, 22.93], [8.43, 4.86, 0.0], [10.53, 6.08, 1.93], [10.53, 6.08, 22.93], [0.0, 0.0, 1.22], [0.0, 0.0, 23.64], [2.11, 3.65, 1.22], [2.11, 3.65, 23.64], [4.21, 0.0, 1.22], [4.21, 0.0, 23.64], [6.32, 3.65, 1.22], [6.32, 3.65, 23.64], [0.0, -0.0, 3.68], [2.11, 1.21, 5.36], [4.22, 2.42, 7.03], [0.02, -0.02, 8.76], [2.07, 1.2, 10.58], [4.38, 2.34, 12.37], [1.99, 1.06, 14.34], [-0.03, 0.01, 16.14], [4.2, 2.44, 17.82], [2.09, 1.22, 19.51], [-0.0, 0.0, 21.2], [2.11, 3.65, 3.68], [4.22, 4.86, 5.36], [6.33, 6.07, 7.07], [2.07, 3.67, 8.8], [4.21, 4.9, 10.58], [6.36, 6.06, 12.42], [4.29, 5.04, 14.34], [2.04, 3.68, 16.16], [6.3, 6.09, 17.81], [4.2, 4.88, 19.51], [2.1, 3.65, 21.19], [4.22, -0.0, 3.68], [6.33, 1.21, 5.36], [8.44, 2.42, 7.08], [4.22, -0.07, 8.75], [6.4, 1.16, 10.5], [8.34, 2.39, 12.42], [6.27, 1.24, 14.4], [4.21, -0.02, 16.13], [8.41, 2.43, 17.81], [6.32, 1.22, 19.52], [4.21, 0.0, 21.19], [6.32, 3.65, 3.68], [8.43, 4.86, 5.36], [10.55, 6.07, 7.08], [6.38, 3.67, 8.75], [8.46, 4.84, 10.55], [10.52, 6.18, 12.42], [8.45, 4.84, 14.28], [6.33, 3.66, 16.13], [10.52, 6.09, 17.81], [8.42, 4.87, 19.51], [6.31, 3.65, 21.19], [2.11, 1.22, 2.71], [4.22, 2.43, 4.47], [0.01, -0.01, 6.22], [2.1, 1.2, 7.97], [0.03, -0.02, 11.24], [-0.16, 0.09, 13.67], [2.12, 1.23, 16.88], [-0.01, 0.0, 18.65], [4.2, 2.44, 20.36], [2.1, 1.22, 22.15], [4.21, 4.86, 2.71], [6.32, 6.08, 4.48], [2.11, 3.64, 6.25], [4.22, 4.87, 7.97], [6.33, 6.07, 9.76], [2.06, 3.67, 11.62], [3.08, 3.08, 14.15], [6.4, 6.03, 15.18], [4.2, 4.84, 16.88], [2.1, 3.65, 18.65], [6.31, 6.08, 20.38], [4.21, 4.86, 22.15], [6.32, 1.22, 2.71], [8.43, 2.43, 4.48], [4.22, -0.01, 6.22], [6.35, 1.2, 7.95], [8.46, 2.42, 9.75], [4.23, -0.07, 11.24], [4.2, 0.05, 13.7], [8.43, 2.46, 15.12], [6.28, 1.24, 16.9], [4.2, 0.01, 18.64], [8.42, 2.44, 20.38], [6.32, 1.22, 22.15], [8.43, 4.86, 2.71], [10.54, 6.08, 4.48], [6.33, 3.64, 6.22], [8.44, 4.85, 7.96], [10.55, 6.05, 9.75], [6.38, 3.66, 11.24], [6.26, 3.63, 13.7], [10.5, 6.05, 15.12], [8.39, 4.88, 16.88], [6.3, 3.65, 18.64], [10.52, 6.08, 20.38], [8.42, 4.86, 22.15], [4.21, 2.43, 9.72]]}, "run_times": ["search for forms and paths on the learned potential PET-MAD (111 atoms): 390 s on 16 vCPUs (AMD EPYC 9755).", "force constants on the learned potential PET-MAD, from which DFT's optimiser starts, 4 runs (111 atoms): 35 to 96 s each on 8 vCPUs (AMD EPYC 9755).", "r²SCAN relaxations of forms, paths and saddles in the DFT code, 4 runs (111 atoms): 13 to 65 s each on one H100.", "search for forms and paths on the learned potential PET-MAD, 6 runs (111 to 127 atoms): 1 to 132 s each on 8 vCPUs (AMD EPYC 9755).", "r²SCAN single point, with a search for lower electronic states, in the DFT code, 7 runs (111 to 112 atoms): 650 to 866 s each on 8 vCPUs (AMD EPYC 9755, Intel Xeon).", "PBEsol stresses of the perfect crystal, for its lattice, in the DFT code (2 atoms): 10 s on 16 vCPUs (AMD EPYC).", "PBEsol single point, with a search for lower electronic states, in the DFT code, 3 runs (111 to 112 atoms): 338 to 459 s each on 8 vCPUs (AMD EPYC 9755, Intel Xeon).", "RPBE stresses of the perfect crystal, for its lattice, in the DFT code (2 atoms): 8 s on 16 vCPUs (AMD EPYC).", "RPBE single point, with a search for lower electronic states, in the DFT code, 3 runs (111 to 112 atoms): 334 to 408 s each on 8 vCPUs (AMD EPYC, AMD EPYC 9755).", "r²SCAN relaxations of forms, paths and saddles in the DFT code, 5 runs (127 atoms): 188 to 483 s each on 8 vCPUs (AMD EPYC 9755).", "r²SCAN single point, with a search for lower electronic states, in the DFT code, 2 runs (127 atoms): 40 to 42 s each on one H100.", "PBEsol single point, with a search for lower electronic states, in the DFT code, 2 runs (127 atoms): 18 to 22 s each on one H100.", "RPBE single point, with a search for lower electronic states, in the DFT code, 2 runs (127 atoms): 18 to 21 s each on one H100.", "r²SCAN single point, with a search for lower electronic states, in the DFT code (128 atoms): 207 s on 16 vCPUs (AMD EPYC).", "PBEsol single point, with a search for lower electronic states, in the DFT code (128 atoms): 87 s on 16 vCPUs (AMD EPYC).", "RPBE single point, with a search for lower electronic states, in the DFT code (128 atoms): 80 s on 16 vCPUs (AMD EPYC)."]}